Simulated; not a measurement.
{"formula": "LaCeBr4", "space_group": "P2/m", "property": "surface energy and work function", "of": {"face": "(1 0 -1)", "termination": "half a plane of Br, with half a plane of Ce at 0.09 Å, half a plane of Br at 0.18 Å and LaBr2 at 3.02 Å beneath it as cut"}, "method": {"name": "r²SCAN+rVV10 on a slab", "program": "dft", "known_error": "In our r²SCAN tests on four faces of Fe and Ni, work functions were 0.25 to 1.0 eV too low, and Fe's mean surface energy matched measurement; other magnets' are untested."}, "notes": ["The slab was started in the crystal's magnetic order, and no other was tried at the face.", "Its f electrons can settle in other orbitals than the crystal's, which isn't checked directly. In our tests that moved a metal's surface energy by about 0.1 J/m², and made an oxide's far too high.", "The surface stress is rough: in our test on one face of a metal, it went from 0.8 to 1.9 N/m with the mesh and the thickness.", "Layers, chains or molecules can stay where the learned potential left them, with forces under the limit, so the outer atoms' moves are unsure.", "The moments are sizes, for each element's outermost atoms, however deep those lie. Each is within a sphere whose radius is about 0.4 of its atom's shortest bond, so a change in that bond at the face changes the value by that alone.", "The cut isn't flat, but goes round some atoms.", "The cut breaks 3.0 Ce–Br (3.01 Å) and 3.0 La–Br (3.03 Å) bonds per nm², for the two new faces together.", "The slab is bare and stoichiometric. A learned potential (PET-OMat) chose its cut and starting positions, from which r²SCAN+rVV10 relaxed it, with its middle held. A reconstruction may have been missed, and no other thickness was tried.", "The remaining notes are on the crystal's structure and ground state.", "r²SCAN leaves the 4f electron of trivalent Ce at the Fermi level, which can make an insulator a metal. A partly filled 4f shell has several states in r²SCAN, and a calculation can end in one that is up to 0.1 eV per atom above the lowest.", "Without a U, r²SCAN+rVV10 can turn an insulating oxide or halide with moments into a metal.", "r²SCAN+rVV10 can give a metal moments that are too large, or that the real one lacks, and can choose the wrong order."], "caution": "Some of these results are doubtful; see the notes after them.", "structure": {"cell": {"a": 7.166, "b": 4.018, "c": 7.256, "beta": 108.81}, "sites": [["La", "1a", 0, 0, 0], ["Ce", "1e", 0.5, 0.5, 0], ["Br", "2m", 0.2407, 0, 0.7254], ["Br", "2n", 0.2643, 0.5, 0.2765]], "relaxed_in": "r²SCAN+rVV10", "starting_structure": "a calculated one from the Alexandria database", "slab": {"atoms": 24, "thickness_A": 11.7, "surface_cell": {"a": 4.02, "b": 16.79, "gamma": 90.0}}}, "values": {"surface_energy_J_per_m2": 0.25, "work_function_eV": 3.84, "tensile_surface_stress_averaged_over_directions_N_per_m": -0.3, "outer_atoms_move_out_from_slab_middle_A": {"Br": 0.19}, "moment_within_spheres_of_topmost_atoms_μB": {"Ce": 1.42}, "their_moment_within_spheres_in_the_crystal_μB": {"Ce": 1.33}}, "ground_state": {"method": "r²SCAN+rVV10", "program": "dft", "energy_above_hull_meV_per_atom": 104, "magnetic_order": "ferromagnetic", "kind_of_order_is_decided_in_this_method": false}, "notes_on_the_results": {"notes": ["Relaxing moves Br atoms by up to 1.2 Å, so the values are of a face that has rearranged, and may no longer end as it was cut.", "The remaining notes are on the crystal's structure and ground state.", "The magnetic order is undecided, since the runs disagree on how the lowest states rank."]}, "run_times": {"this_property": ["The learned potential PET-OMat, first guess at the structure, which DFT may not use (6 atoms): 9 s on 4 vCPUs (AMD EPYC).", "The learned potential PET-OMat, screening and relaxations of candidate slabs, 3 runs (at most 96 atoms): from 48 s (1 face) to 4.8 min (14 faces) on 16 vCPUs (AMD EPYC), summing to 7.0 min.", "r²SCAN+rVV10 relaxation in a fixed cell, 3 runs (spin-polarised, cell with vacuum): from 4.7 min (12 atoms, 54 k-points, 3 steps) to 48 min (24 atoms, 27 k-points, 13 steps) on 16 vCPUs, summing to 62 min.", "r²SCAN+rVV10 single point, 4 runs (spin-polarised): from 4.9 min to 28 min (both of those: 12 atoms, 112 k-points, cell with vacuum) on 16 vCPUs, summing to 43 min.", "r²SCAN+rVV10 single point, 2 runs (spin-polarised): 7.1 min (12 atoms, 672 k-points) and 34 min (24 atoms, 56 k-points, cell with vacuum) on 32 vCPUs.", "r²SCAN+rVV10 single point, with its SCF unconverged (12 atoms, 112 k-points, spin-polarised, cell with vacuum): 10 min on 16 vCPUs (Intel Xeon).", "Together these used 55 vCPU-hours.", "These runs were for 3 cuts of its faces together."]}}